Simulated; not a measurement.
{"film": "amorphous In–Ga–Zn oxide (In:Ga:Zn = 4:1:1)", "defect": "one added H", "method": "Plane-wave PAW DFT in VASP 6.6.1, with the potentials In_d, Ga_d_GW, Zn, O and H, at 450 eV, in a periodic amorphous cell of about 72 metal atoms, made self-consistent at the one k-point (¼, ¼, ¼). Each run begins with a rough one in PBEsol, which in a charged cell gives a BRMIX warning, as it starts from neutral atoms. Every run is a single point at a structure that r²SCAN relaxed in our DFT code, in a cell that a learned potential had quenched. A defect's structure is a minimum from a search about one site. It needn't be the lowest there, nor its charge the stable one. The cell has one defect for about 100 O, and a uniform background cancels any charge. Its O are matched to the perfect film's by the least movement, which also names any vacant site, and a distance from the defect is from the nearest of that site and its H. r²SCAN and LAK are meta-GGAs, and HSE06 is a screened hybrid. A quadrupole coupling, as NMR sees it, is C_Q = eQV_zz/h, where V_zz is the largest principal value in size of the electric field gradient at the nucleus, with the atoms at rest and no spin. η is that tensor's asymmetry, from 0 to 1, and near 1 the sign of C_Q means little. Q is 2.85783 for ²H, −25.58 for ¹⁷O, 772 for ¹¹⁵In, 107 for ⁷¹Ga and 122 for ⁶⁷Zn, in mb (Pyykkö, Mol. Phys. 116, 1328, 2018), the last good to 8%. The cores are frozen, so their polarisation is left out. The atoms described are any H, any hydroxyl's O, the nearest metal to any H on metal and, where electrons are trapped, the nearby metal or pair of metals whose spheres gain most s electrons in r²SCAN. Beside an H, those must also match the metals that hold the electrons in our DFT code. If that leaves no O or no metal, the most changed one is added, which is that within 4 Å whose 1s level the defect moves most, up or down. In, Ga and Zn count as bonded to O within 2.65, 2.35 and 2.5 Å, and to H within 2.45, 2.2 and 2.25, and H to O within 1.3.", "film's_making": "The film is modelled by 7 cubic, periodic and stoichiometric cells of 174 atoms, with no surface and no hydrogen of their own. A learned potential cooled each from a melt, at 10 K/ps from 1,900 to 700 K, at no pressure. 1 more of this film's cells was dropped for beginning to crystallise. r²SCAN relaxed the cells to zero pressure, though a cube keeps a shear stress of about 1 GPa, and aged them: it put a vacancy (neutral, and +2) or a proton at each O, or a hydride beside each metal atom, relaxed, undid that and relaxed again, and kept any form that was over 0.04 eV lower with no O–O or metal–metal bond. A wider search can still find lower ones. A sputtered or ALD film isn't made so, and its structure may differ.", "known_errors": "Against PySCF's r²SCAN with all electrons in 11 small molecules, the gradients at In, Ga and Zn were on average 10 to 12% too small with the usual potentials, and 2 to 4% with semicore ones, which free the next s and p shells. With either they were about 4% too small at O, and 3% too large at H. In four cells of amorphous InGaZnO₄, semicore potentials raised In's by 10%, Ga's by 9% and Zn's by 4%. No value here is corrected for that. In five defects' cells with the usual potentials, a cutoff of 600 eV or four k-points moved an element's in r²SCAN by under 1% on average. No larger cell was tried, and no second code has repeated a film.", "lab_check": "Against seven measured couplings of Zn, Ga and O in crystalline oxides and hydroxides, r²SCAN's median miss was 20%, which misses our bar of 15%, LAK's 20% and HSE06's 18%. r²SCAN's were 20 to 26% too small at three Ga, 43% at the one Zn, and up to 17% too large at three O. With semicore potentials, which we tried afterwards, its median miss was 18%. We found none at In or H, or in a film.", "series": "Quadrupole couplings: added H atoms in amorphous In–Ga–Zn oxide (In:Ga:Zn = 4:1:1)", "cell": {"name": "cell 4, site 133", "atoms_with_no_defect": "In48 Ga12 Zn12 O102", "side_Å": 13.05, "film's_density_g/cm³": 6.37}, "charge": "+1", "hydrogen_is": "a hydroxyl", "atoms_within_4_Å_of_the_defect_or_described_below,_by_their_numbers_in_this_cell,_xyz_in_Å": "H 174: 0.00 0.00 0.00; O 153: 0.02 0.78 -0.65; O 74: -0.34 -1.23 1.03; Zn 61: -1.19 2.07 0.44; In 24: -0.73 -0.38 -2.33; O 100: 2.30 -0.74 -0.73; In 8: 2.25 1.28 -0.37; O 77: -2.41 -0.57 -0.88; O 95: -1.18 1.05 2.14; O 94: 1.77 1.25 1.62; In 30: 0.55 -0.11 2.67; In 7: -2.32 -0.67 1.29; Zn 65: 1.22 -2.65 -1.70; In 33: 0.24 -3.18 1.52; O 163: 1.12 -1.40 -3.14; O 116: 0.03 3.59 0.54; O 122: -0.44 1.39 -3.39; O 156: 1.81 -1.93 2.58; O 73: -3.16 1.92 0.37; O 133: 1.76 -3.35 0.04; In 9: 3.16 -1.96 0.82; O 164: 2.14 2.78 -1.75", "nuclei": [{"nucleus": "²H of atom 174", "is": "a hydroxyl's H", "neighbours_(and_how_many_O_each_metal_has)": "nearest O at 1.009 and 1.64 Å; its O has Zn at 2.08 Å (4 O), In at 2.17 Å (5 O), In at 2.31 Å (5 O)", "C_Q_MHz": {"r²SCAN": 0.171, "LAK": 0.167, "HSE06": 0.172}, "η": {"r²SCAN": 0.05, "LAK": 0.05, "HSE06": 0.05}}, {"nucleus": "¹⁷O of atom 153", "is": "a hydroxyl's O", "neighbours_(and_how_many_O_each_metal_has)": "Zn at 2.08 Å (4 O), In at 2.17 Å (5 O), In at 2.31 Å (5 O); H at 1.009 Å", "from_the_defect_Å": 1.01, "in_the_perfect_film": "Zn at 2.05 Å (4 O), Ga at 2.05 Å (5 O), In at 2.17 Å (5 O), In at 2.23 Å (5 O)", "moved_from_there_Å": 0.76, "in_the_perfect_film_in_r²SCAN": {"C_Q_MHz": 1.67, "η": 0.45}, "C_Q_MHz": {"r²SCAN": -3.45, "LAK": -3.86, "HSE06": -3.41}, "η": {"r²SCAN": 0.75, "LAK": 0.63, "HSE06": 0.78}}, {"nucleus": "¹¹⁵In of atom 7", "is": "the most changed metal within 4 Å", "neighbours": "O at 2.05, 2.07, 2.17, 2.23 and 2.29 Å; nearest metal Zn at 3.08 Å", "from_the_defect_Å": 2.73, "in_the_perfect_film": "O at 2.05, 2.06, 2.16, 2.20 and 2.30 Å; nearest metal Zn at 3.08 Å", "moved_from_there_Å": 0.1, "in_the_perfect_film_in_r²SCAN": {"C_Q_MHz": 275, "η": 0.92}, "C_Q_MHz": {"r²SCAN": 321, "LAK": 317, "HSE06": 336}, "η": {"r²SCAN": 0.87, "LAK": 0.88, "HSE06": 0.87}}], "other_atoms_within_4_Å": {"columns": "the atom (and its neighbours), its distance from the defect in Å, C_Q in MHz in the perfect film in r²SCAN, the same here in r²SCAN, LAK and HSE06, and η here in r²SCAN", "rows": ["O 74 (In3) 1.64 2.15 1.31 -1.15 1.42 0.95", "Zn 61 (4 O) 2.43 -15.5 -17.5 -17.9 -18.3 0.62", "In 24 (5 O) 2.47 222 234 231 245 0.89", "O 100 (In3Zn) 2.53 4.12 3.94 3.76 4.10 0.23", "In 8 (5 O) 2.62 -208 194 194 205 0.97", "O 77 (In3Ga) 2.63 2.96 2.76 2.66 2.86 0.72", "O 95 (In2Zn2) 2.66 2.17 2.45 2.26 2.55 0.41", "O 94 (In2GaZn) 2.70 -2.24 -2.23 -2.10 -2.37 0.22", "In 30 (6 O) 2.73 -106 126 127 132 0.76", "Zn 65 (5 O) 3.37 39.4 40.8 41.5 41.0 0.65", "In 33 (6 O) 3.54 108 -78 77 -83 0.99", "O 163 (In3Zn) 3.61 -2.91 -2.93 -2.79 -3.14 0.81", "O 116 (In2Zn2) 3.63 1.98 2.14 1.97 2.25 0.66", "O 122 (In2Ga) 3.69 3.29 4.98 4.58 5.23 0.86", "O 156 (In4) 3.70 2.11 1.94 1.83 2.01 0.75", "O 73 (In2Zn) 3.72 4.52 4.44 4.04 4.68 0.26", "O 133 (In3Zn) 3.79 -1.65 1.45 1.32 1.62 0.86", "In 9 (6 O, was 5 O) 3.80 310 279 276 292 0.49", "O 164 (In2GaZn) 3.92 1.48 1.85 1.77 1.90 0.58"]}, "run_times": ["r²SCAN ground state, with core levels and field gradients, in VASP, 2 runs (174 to 175 atoms): 696 to 749 s each on 16 vCPUs (AMD EPYC).", "LAK ground state, with core levels and field gradients, in VASP (175 atoms): 1,815 s on 16 vCPUs (Intel Xeon).", "HSE06 ground state, with core levels and field gradients, in VASP (175 atoms): 3,718 s on 16 vCPUs (Intel Xeon)."]}